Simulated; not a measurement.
{"formula": "La3Si", "space_group": "Pnma", "property": "electric field gradients and quadrupole couplings", "method": {"name": "r²SCAN", "program": "dft", "known_error": "These runs use the DFT code's usual PAW data, as the ground state did."}, "notes": ["The gradients are for atoms at rest. Vzz is the tensor's principal value of largest size. A coupling is the size of eQVzz/h, for the isotope's tabulated quadrupole moment Q (Stone, IAEA, INDC(NDS)-0833, 2021). A site's number counts its element's sites in the structure's order."], "caution": "Some of these results are doubtful; see the notes after them.", "structure": {"cell": {"a": 8.087, "b": 9.835, "c": 6.546}, "sites": [["La", "4c", 0.0309, 0.25, 0.1299], ["La", "8d", 0.1812, 0.0519, 0.6257], ["Si", "4c", 0.3793, 0.25, 0.9167]], "relaxed_in": "r²SCAN", "starting_structure": "a calculated one from the Alexandria database"}, "values": {"sites": {"La1": {"Vzz_1e21_V_per_m2": -16.8, "asymmetry": 0.72, "isotope": "139La", "quadrupole_coupling_size_MHz": 83.8, "highest_NQR_line_MHz": 17.0}, "La2": {"Vzz_1e21_V_per_m2": 14.5, "asymmetry": 0.68, "isotope": "139La", "quadrupole_coupling_size_MHz": 72.1, "highest_NQR_line_MHz": 14.7}, "Si": {"Vzz_1e21_V_per_m2": 1.43, "asymmetry": 0.96}}}, "ground_state": {"method": "r²SCAN", "program": "dft", "energy_above_hull_meV_per_atom": null, "magnetic_order": "antiferromagnetic"}, "notes_on_the_results": {"notes": ["At Si, a coarser mesh of k-points may change the gradient by up to a quarter, or by 0.04 × 10²¹ V/m² where it is small.", "The gradients are those of the magnetic state, whose order, uneven filling of the orbitals or slight distortion can give a site a gradient or an asymmetry that the structure's symmetry forbids. Where it makes a site's atoms differ, the largest is given. Vzz runs from −16.8 to −16.1 at La1, from ±11.9 to 14.5 at La2 and from −1.32 to +1.43 at Si. An NQR line leaves out the hyperfine field of that order, which would split it.", "Where the asymmetry is near 1, Vzz's sign and axis say little.", "The remaining notes are on the crystal's structure and ground state.", "DFT often gives a metal weak moments that the real one lacks, so this one's may not be real.", "In its magnetic order, a distortion shifts atoms by up to 0.05 Å, which is averaged out in the structure that is given.", "We don't give the energy above the hull, which is in doubt."]}, "run_times": {"this_property": ["r²SCAN single point with electric field gradients (32 atoms, 96 k-points, spin-polarised): 13 min on 16 vCPUs (Intel Xeon).", "r²SCAN single point with electric field gradients on a coarser k-mesh as a check (32 atoms, 60 k-points, spin-polarised): 3.8 min on 16 vCPUs (Intel Xeon).", "Together these used 4.4 vCPU-hours."]}}